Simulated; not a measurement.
{"formula": "Rb3ScSb2", "space_group": "Ibam", "property": "spin–orbit splittings at the band edges", "method": {"name": "r²SCAN with spin–orbit coupling", "program": "dft", "known_error": "In our tests on 11 semiconductors with no atom heavier than tellurium, r²SCAN's split-off energies were typically 5% under the measured ones (in Carrier and Wei, arXiv:cond-mat/0403409), while its gaps are usually too narrow, and its spin splittings have had only one test against measurement (Sakano et al., arXiv:1205.3005)."}, "notes": ["The bands, and so the gap, were made self-consistent with spin–orbit coupling, with no atom moved.", "The crystal has an inversion, which with time reversal keeps every level twofold, so no band's spins are split.", "The remaining notes are on the crystal's structure and ground state.", "Without spin–orbit coupling, a narrow gap in r²SCAN+rVV10 of a compound of Sb, Te, Hg or Tl can be too wide as well as too narrow."], "values": {"r²SCAN_gap_without_the_coupling_eV": 1.19, "r²SCAN_gap_with_the_coupling_eV": 1.17, "valence_top_at": "Γ", "conduction_bottom_at": "Γ", "valence_spin_splitting_meV": 0, "valence_spin_splitting_coefficient_α_eV_Å": 0, "conduction_spin_splitting_meV": 0, "conduction_spin_splitting_coefficient_α_eV_Å": 0}, "structure": {"cell": {"a": 8.652, "b": 16.106, "c": 7.367}, "sites": [["Rb", "4a", 0, 0, 0.25], ["Rb", "8j", 0.2131, 0.318, 0], ["Sc", "4b", 0.5, 0, 0.25], ["Sb", "8j", 0.1855, 0.5957, 0]], "relaxed_in": "r²SCAN+rVV10", "starting_structure": "a guess, made by putting other elements into another crystal's structure, and relaxing or resizing it with learned potentials"}, "ground_state": {"method": "r²SCAN+rVV10", "program": "dft", "energy_above_hull_meV_per_atom": 0, "magnetic_order": "none"}, "notes_on_the_results": {"notes": ["Without the coupling, neither edge is a threefold level that lies clear of the other bands, so no split-off energy is given."]}, "run_times": {"this_property": ["r²SCAN single point, 2 runs (12 atoms): 14 s (3×3×3 k-mesh) and 29 s (75 k-points) on 4 vCPUs (Intel Xeon).", "r²SCAN single point with band energies (12 atoms, 3×3×3 k-mesh, bands at 46 k-points): 9 s on 16 vCPUs (Intel Xeon).", "r²SCAN single point with band energies (12 atoms, 3×3×3 k-mesh, bands at 10 k-points): 19 s on 4 vCPUs (Intel Xeon).", "r²SCAN+SOC single point with band energies (12 atoms, 3×3×3 k-mesh, with a search for the band edges over many further k-points): 17 s on 16 vCPUs (Intel Xeon).", "Together these used 11 vCPU-minutes."]}}